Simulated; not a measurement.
{"formula": "Fe5Rh6Ge", "space_group": "P2/m", "property": "band gap", "method": {"name": "HSE06, without phonons or spin–orbit coupling", "program": "dft", "known_error": "In our tests HSE06 closed several narrow gaps, of up to 0.3 eV, and an optical one of 0.75 eV. A zero can also be false where the real crystal has a lower symmetry."}, "notes": ["The remaining notes are on the crystal's structure and ground state.", "r²SCAN puts the magnetic metals Cr, Fe and Co too low in energy beside many of their compounds, so one that has been made can seem unstable, most of all where that element is among its competing phases.", "r²SCAN can give a metal moments that are too large, or that the real one lacks, and can choose the wrong order."], "caution": "The crystal's structure or ground state is in some doubt; see the notes after the results.", "structure": {"cell": {"a": 4.298, "b": 5.815, "c": 6.657, "beta": 104.69}, "sites": [["Fe", "1a", 0, 0, 0], ["Fe", "2m", 0.3561, 0, 0.6562], ["Fe", "2n", 0.3565, 0.5, 0.6538], ["Rh", "2j", 0.5, 0.2504, 0], ["Rh", "4o", 0.1323, 0.2508, 0.3215], ["Ge", "1b", 0, 0.5, 0]], "relaxed_in": "r²SCAN", "starting_structure": "a calculated one from the Alexandria database"}, "values": {"band_gap_eV": 0.0}, "ground_state": {"method": "r²SCAN", "program": "dft", "energy_above_hull_meV_per_atom": 5, "band_gap_eV": 0.0, "magnetic_order": "ferromagnetic"}, "notes_on_the_results": {"notes": ["Neither spin has a gap at the Fermi level in HSE06.", "The remaining notes are on the crystal's structure and ground state.", "The ground state leaves out spin–orbit coupling, which is strong on Rh, and can change or remove the moments, and with them the order and any gap."]}, "run_times": {"this_property": ["HSE06 single point with band energies (12 atoms, 96 k-points, bands at 12 k-points, spin-polarised): 93 s on 16 vCPUs (AMD EPYC).", "HSE06 single point (12 atoms, 96 k-points, spin-polarised): 65 s on 16 vCPUs (AMD EPYC).", "Together these used 42 vCPU-minutes."]}}